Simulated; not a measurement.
{"material": "amorphous SiO₂/largely crystalline HfO₂ with an oxide layer of 75% In and 25% Sr", "family": "dipole layers between amorphous silica and largely crystalline hafnia", "design": {"dopant": "In", "codopant": "Sr", "share": 25}, "added_cations_1e14_per_cm2": {"In": 5.44, "Sr": 1.81}, "method": "Learned potentials made this structure. NEP89 quenched the two films, and PET-MAD relaxed them, and then, with every mass set to 25 u, melted the middle of the stack at 5000 K, held it at 3200 K for 4.5 ps, cooled it to 1400 K in 9 ps and then to 100 K, and relaxed it. r²SCAN at 500 eV (PAW, Γ point, dipole correction) then relaxed it for up to 12 steps, towards 0.12 eV/Å. Atoms tagged 0 stayed where the potentials put them, and those tagged 2 moved as one body. The undoped stacks' and crystalline oxides' values were calculated beforehand in the DFT code, with the same PAW files. A threshold shift is the vacuum step of a blank, which is the same stack with a layer of HfO₂, less this stack's.", "check_against_measurements": "This method missed its check: for six elements, differences between mean shifts were 0.32 V off, where 0.25 was allowed and predicting no change gives 0.44. That supports a large change's direction, and not its size. The other quantities are unchecked. No measured shift was compared for In. Measured with Sr alone, in other stacks: the most negative of five caps of unknown dose (Kirsch et al., Applied Physics Letters, 2008), whose shifts were 0.25 to 0.6 V in size (Sivasubramani et al., VLSI Symposium 2007).", "limits": "There is no silicon channel, gate metal or fixed charge, and the layer was put at the interface by hand. The potentials have no explicit long-range electrostatics. PET-MAD's energies favour large dipoles more than r²SCAN's do, so it probably exaggerates differences between layers. The slab's free faces can set its gap. The melt's height is fixed by an assumed volume for each oxide, which the added thickness mostly repeats.", "note": "This is one small glass. Its step scatters from glass to glass by 0.6 to 1.2 V, depending on the layer, so only the mean of many is a prediction. A state's shares are as the DFT code divides it among the atoms, and another division would give other shares.", "zero_of_the_shifts": "The blank only adds HfO₂ to HfO₂, which should shift nothing, yet its vacuum step lies 0.26 ± 0.05 V from that of the stack with no layer, for an unknown cause. So the zero of these shifts is unsure by about that much, and those from the blank were mostly more negative than the measured ones.", "threshold_shift_of_all_cells_V": {"mean": -0.549, "standard_error": 0.076, "cells": 127, "mean_from_the_stack_with_no_layer": -0.278}, "r2SCAN": {"vacuum_step_hafnia_less_silica_eV": -0.795, "slab_gap_eV": 2.962, "highest_filled_state_shares": {"O": 0.95, "Si": 0.0, "Hf": 0.03, "In": 0.02, "Sr": 0.0}, "lowest_empty_state_shares": {"O": 0.55, "Si": 0.02, "Hf": 0.08, "In": 0.34, "Sr": 0.01}, "threshold_shift_V": -0.574, "largest_force_left_eV_per_angstrom": 0.118, "dopants": {"In": {"effective_coordination_number": 4.11, "oxygen_bond_angstrom": 2.091, "share_of_its_oxygens_on_Si": 0.25, "share_of_its_oxygens_on_Hf": 0.7}, "Sr": {"effective_coordination_number": 5.59, "oxygen_bond_angstrom": 2.593, "share_of_its_oxygens_on_Si": 0.38, "share_of_its_oxygens_on_Hf": 0.69}}, "Si_O_Si_bridges": 44, "oxygens_on_one_Si": 8, "O_O_bonds": 0}, "structure_from_the_learned_potentials": {"cell_angstrom": [10.5, 10.5, 29.0], "elements": "O O Si O O O O Si Si O O Si O O O Si O O Si Si Si O O Si O O O Si O O Si Si O O O O O Si Si O O O Si Si O O Si O O Si O O O O O O O O O Si O Si Si O O O O Si Si O O Si Hf O O O Hf Hf O O O Hf O Hf O Hf Hf O O Hf Hf O O O O Hf O O O O Hf Hf O Hf Hf O O O O O O O O O Hf Hf Hf Hf O O O O O Hf O O Hf O O O O Hf O O O Hf Hf O O O Hf O O O O In In Sr O In In O In O O O In O O Sr O O O", "tags": "1000101110101100011011011111001100111011010100010001010111100101000010001122121211112122222221222112121221121122111212221221111111121222112212211111111111111111111", "positions_angstrom": [[9.413, 2.672, 10.306], [0.514, 7.755, 8.007], [7.578, 5.099, 6.045], [5.448, 2.96, 7.4], [10.416, 0.424, 11.133], [6.96, 9.418, 5.828], [8.349, 6.819, 11.531], [7.974, 2.325, 10.979], [2.535, 0.636, 9.336], [1.35, 4.02, 5.461], [3.534, 2.788, 17.749], [0.034, 3.964, 6.445], [1.26, 1.638, 9.271], [4.302, 10.264, 12.908], [3.249, 5.728, 5.691], [6.077, 6.374, 8.299], [7.47, 6.648, 5.472], [9.831, 5.891, 9.697], [10.288, 1.386, 9.878], [3.808, 7.034, 6.455], [5.316, 3.506, 11.088], [6.859, 3.388, 10.554], [5.039, 7.69, 5.627], [9.05, 3.456, 13.305], [0.5, 6.345, 12.03], [7.536, 0.836, 10.608], [4.854, 2.036, 11.671], [7.045, 7.552, 10.921], [6.71, 7.757, 7.732], [0.316, 5.029, 7.637], [6.723, 10.28, 9.7], [0.235, 1.284, 14.613], [4.504, 6.445, 7.829], [2.979, 3.756, 7.532], [8.147, 2.278, 12.613], [2.841, 0.42, 10.903], [9.321, 0.605, 15.058], [4.164, 3.02, 8.356], [9.627, 5.88, 11.309], [0.965, 0.27, 13.527], [4.05, 3.232, 5.209], [1.778, 6.56, 9.766], [5.555, 2.891, 5.793], [0.282, 9.858, 12.282], [9.461, 0.794, 8.639], [3.743, 1.508, 8.765], [9.966, 0.881, 7.11], [7.423, 8.853, 9.996], [0.534, 10.145, 6.797], [2.902, 4.169, 5.941], [2.411, 9.718, 8.537], [6.247, 6.494, 9.919], [6.595, 4.036, 5.281], [5.28, 4.552, 12.304], [0.008, 2.388, 6.833], [5.245, 10.203, 10.378], [6.306, 8.046, 12.277], [3.123, 6.999, 12.039], [1.226, 8.744, 11.576], [0.559, 6.25, 8.648], [9.084, 4.483, 5.88], [4.355, 0.503, 11.479], [1.488, 8.949, 7.451], [4.452, 3.833, 9.745], [8.576, 0.774, 6.3], [6.12, 1.372, 5.618], [6.996, 5.216, 7.581], [7.029, 0.372, 6.554], [1.709, 7.178, 11.321], [2.605, 8.134, 6.565], [6.599, 0.377, 8.179], [6.583, 7.89, 6.108], [4.725, 4.076, 16.729], [2.222, 7.719, 17.898], [6.441, 5.456, 23.783], [1.522, 0.208, 21.977], [6.996, 3.567, 19.368], [2.633, 8.955, 22.259], [7.832, 1.867, 20.189], [9.299, 3.707, 21.779], [0.205, 5.6, 19.993], [3.782, 3.479, 19.648], [7.878, 9.256, 20.201], [0.066, 3.539, 19.767], [3.999, 1.958, 23.748], [3.799, 9.202, 18.53], [0.046, 0.205, 23.365], [4.052, 0.209, 21.783], [9.247, 1.958, 23.739], [2.636, 1.958, 22.268], [7.883, 5.456, 22.256], [9.246, 5.461, 23.735], [6.442, 8.951, 23.784], [0.954, 3.475, 18.022], [1.19, 1.956, 23.791], [5.297, 0.203, 23.368], [4.049, 3.705, 21.784], [2.572, 8.852, 20.141], [2.836, 0.022, 17.42], [6.768, 3.704, 21.977], [5.845, 6.924, 19.547], [5.296, 7.203, 23.362], [9.387, 9.307, 12.859], [5.297, 3.704, 23.369], [7.885, 1.955, 22.261], [2.799, 5.442, 20.101], [4.758, 7.516, 17.784], [1.519, 3.706, 21.978], [6.63, 3.083, 17.452], [5.341, 8.88, 19.927], [9.296, 7.205, 21.772], [6.769, 0.205, 21.974], [3.048, 5.048, 16.218], [9.896, 6.456, 17.254], [8.042, 9.817, 14.232], [0.044, 3.706, 23.367], [9.514, 10.235, 19.379], [2.633, 5.458, 22.262], [1.188, 5.459, 23.785], [9.3, 0.21, 21.777], [5.264, 4.888, 18.849], [4.047, 7.204, 21.778], [6.442, 1.952, 23.788], [6.422, 0.214, 19.715], [0.017, 1.492, 19.432], [5.36, 0.064, 17.985], [1.525, 1.473, 17.902], [5.398, 2.268, 19.848], [10.26, 8.159, 19.324], [7.288, 7.194, 18.231], [7.942, 0.251, 18.215], [0.044, 7.206, 23.359], [8.008, 8.37, 15.468], [1.516, 7.206, 21.967], [3.999, 8.954, 23.734], [7.883, 8.955, 22.254], [9.073, 6.409, 19.013], [5.03, 2.889, 15.177], [6.767, 7.205, 21.966], [1.191, 8.953, 23.784], [1.584, 7.103, 19.706], [9.248, 8.957, 23.729], [3.997, 5.459, 23.739], [7.384, 5.569, 20.177], [2.369, 2.171, 20.08], [6.367, 7.485, 16.27], [0.321, 8.334, 16.822], [0.593, 4.759, 15.949], [8.208, 4.135, 14.485], [6.804, 1.176, 16.734], [4.42, 8.184, 12.98], [5.808, 5.575, 15.695], [6.194, 4.268, 14.081], [6.439, 0.311, 14.959], [4.595, 8.216, 15.077], [0.166, 10.214, 17.665], [3.156, 7.055, 16.038], [1.287, 7.449, 15.272], [1.255, 1.646, 15.819], [3.861, 0.664, 15.148], [10.406, 2.79, 13.954], [9.34, 4.502, 12.119], [8.924, 4.16, 18.838]]}, "structure_after_r2SCAN": {"cell_angstrom": [10.5, 10.5, 29.0], "elements": "O O Si O O O O Si Si O O Si O O O Si O O Si Si Si O O Si O O O Si O O Si Si O O O O O Si Si O O O Si Si O O Si O O Si O O O O O O O O O Si O Si Si O O O O Si Si O O Si Hf O O O Hf Hf O O O Hf O Hf O Hf Hf O O Hf Hf O O O O Hf O O O O Hf Hf O Hf Hf O O O O O O O O O Hf Hf Hf Hf O O O O O Hf O O Hf O O O O Hf O O O Hf Hf O O O Hf O O O O In In Sr O In In O In O O O In O O Sr O O O", "tags": "1000101110101100011011011111001100111011010100010001010111100101000010001122121211112122222221222112121221121122111212221221111111121222112212211111111111111111111", "positions_angstrom": [[9.432, 2.555, 10.408], [0.514, 7.755, 8.007], [7.578, 5.099, 6.045], [5.448, 2.96, 7.4], [10.432, 0.219, 11.061], [6.96, 9.418, 5.828], [8.366, 6.652, 11.532], [7.915, 2.252, 10.894], [2.536, 0.636, 9.331], [1.35, 4.02, 5.461], [3.34, 2.21, 17.231], [0.034, 3.964, 6.445], [1.252, 1.622, 9.294], [4.268, 10.125, 12.818], [3.249, 5.728, 5.691], [6.077, 6.374, 8.299], [7.47, 6.648, 5.472], [9.853, 5.888, 9.699], [10.301, 1.291, 9.909], [3.808, 7.034, 6.455], [5.359, 3.422, 10.997], [6.837, 3.255, 10.285], [5.039, 7.69, 5.627], [9.084, 3.306, 13.215], [0.625, 6.251, 11.947], [7.551, 0.724, 10.624], [4.931, 1.932, 11.557], [7.165, 7.501, 10.886], [6.71, 7.757, 7.732], [0.316, 5.029, 7.637], [6.746, 10.202, 9.671], [0.008, 0.873, 14.401], [4.504, 6.445, 7.829], [2.979, 3.756, 7.532], [7.904, 2.387, 12.527], [2.86, 0.4, 10.879], [9.063, 0.198, 14.653], [4.164, 3.02, 8.356], [9.714, 5.797, 11.318], [0.948, -0.077, 13.433], [4.05, 3.232, 5.209], [1.855, 6.442, 9.654], [5.555, 2.891, 5.793], [0.33, 9.578, 12.139], [9.461, 0.794, 8.639], [3.743, 1.508, 8.765], [9.966, 0.881, 7.11], [7.519, 8.795, 9.952], [0.534, 10.145, 6.797], [2.902, 4.169, 5.941], [2.411, 9.718, 8.537], [6.258, 6.507, 9.925], [6.595, 4.036, 5.281], [5.467, 4.422, 12.231], [0.008, 2.388, 6.833], [5.265, 10.065, 10.335], [6.526, 8.116, 12.296], [3.275, 6.846, 11.866], [1.38, 8.608, 11.38], [0.559, 6.25, 8.648], [9.084, 4.483, 5.88], [4.38, 0.414, 11.427], [1.488, 8.949, 7.451], [4.42, 3.837, 9.737], [8.576, 0.774, 6.3], [6.12, 1.372, 5.618], [6.996, 5.216, 7.581], [7.029, 0.372, 6.554], [1.838, 7.039, 11.204], [2.605, 8.134, 6.565], [6.599, 0.377, 8.179], [6.583, 7.89, 6.108], [4.505, 3.614, 16.345], [1.916, 7.07, 17.462], [6.072, 4.747, 23.351], [1.152, -0.501, 21.545], [6.647, 2.913, 18.956], [2.264, 8.246, 21.827], [7.503, 1.206, 19.762], [8.929, 2.997, 21.347], [-0.166, 4.946, 19.679], [3.382, 2.799, 19.166], [7.519, 8.573, 19.783], [-0.402, 2.918, 19.46], [3.629, 1.249, 23.315], [3.466, 8.511, 18.134], [-0.323, -0.505, 22.932], [3.682, -0.501, 21.351], [8.878, 1.248, 23.306], [2.266, 1.248, 21.836], [7.513, 4.746, 21.823], [8.876, 4.751, 23.302], [6.073, 8.242, 23.352], [0.886, 2.866, 17.968], [0.82, 1.247, 23.359], [4.928, -0.507, 22.936], [3.68, 2.996, 21.352], [2.228, 8.137, 19.721], [2.506, -0.592, 17.122], [6.399, 2.994, 21.544], [5.516, 6.282, 19.179], [4.927, 6.494, 22.93], [9.464, 8.893, 12.608], [4.927, 2.995, 22.937], [7.515, 1.246, 21.829], [2.448, 4.755, 19.671], [4.459, 6.828, 17.455], [1.15, 2.997, 21.546], [6.399, 2.463, 17.04], [4.986, 8.248, 19.536], [8.927, 6.495, 21.34], [6.4, -0.505, 21.542], [2.824, 4.545, 15.745], [9.78, 5.854, 16.971], [7.9, 9.167, 13.842], [-0.325, 2.996, 22.935], [9.176, 9.583, 19.068], [2.263, 4.748, 21.829], [0.819, 4.749, 23.353], [8.931, -0.5, 21.344], [4.944, 4.228, 18.473], [3.678, 6.494, 21.345], [6.072, 1.243, 23.356], [6.064, -0.436, 19.259], [-0.317, 0.869, 19.189], [5.088, -0.633, 17.492], [1.202, 0.782, 17.739], [5.071, 1.603, 19.376], [9.932, 7.536, 19.007], [7.009, 6.606, 17.898], [7.658, -0.416, 17.836], [-0.326, 6.496, 22.927], [7.99, 7.833, 15.233], [1.146, 6.497, 21.535], [3.63, 8.244, 23.302], [7.513, 8.245, 21.821], [8.768, 5.806, 18.656], [4.953, 2.424, 14.806], [6.397, 6.496, 21.534], [0.821, 8.243, 23.352], [1.244, 6.416, 19.25], [8.879, 8.247, 23.297], [3.628, 4.749, 23.307], [7.075, 4.892, 19.758], [2.231, 1.263, 19.644], [6.199, 7.028, 15.986], [-0.03, 7.779, 16.38], [0.391, 3.948, 15.882], [8.365, 3.906, 14.51], [6.663, 0.565, 16.328], [4.509, 8.081, 12.83], [5.726, 5.08, 15.48], [6.326, 3.768, 13.964], [6.332, -0.358, 14.593], [4.473, 7.731, 14.86], [-0.133, 9.604, 17.385], [2.852, 6.56, 15.546], [1.129, 7.339, 14.779], [0.871, 1.268, 15.71], [3.585, 0.354, 15.097], [10.341, 2.372, 13.662], [9.478, 4.421, 12.135], [8.607, 3.528, 18.356]]}, "run_times": ["melt and quench of 2 cells with the learned potential PET-MAD, 64 runs (163 atoms): 2,027 to 4,912 s each on 4 vCPUs (AMD EPYC, Intel Xeon).", "r²SCAN relaxation, 127 runs (163 atoms): 136 to 1,043 s each on 16 vCPUs (AMD EPYC, Intel Xeon).", "HSE06 single point, 4 runs (163 atoms): 420 to 833 s each on 16 vCPUs (AMD EPYC, Intel Xeon)."]}